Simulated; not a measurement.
{"formula": "MgFe2O2(BO3)", "space_group": "Pbam", "property": "band gap", "method": {"name": "HSE06, without phonons or spin–orbit coupling", "program": "dft", "known_error": "In our tests on 44 magnetic insulators of 3d metals, HSE06 missed the measured gap, mostly an edge of absorption, by 0.7 eV on average, and was usually too wide."}, "notes": ["Whether the gap is direct is judged in the zone of the magnetic cell, which is twice as large as the crystal's primitive cell and folds its bands.", "The remaining notes are on the crystal's structure and ground state.", "r²SCAN+U can choose the wrong magnetic order, or give one to a crystal that really has none."], "caution": "The crystal's structure or ground state is in some doubt; see the notes after the results.", "values": {"band_gap_eV": 1.72, "gap_type": "direct", "least_direct_gap_eV": 1.72, "sizes_of_the_largest_moments_within_atomic_spheres_μB": {"Fe": 4.0}}, "structure": {"cell": {"a": 9.336, "b": 12.322, "c": 3.058}, "sites": [["Mg", "4g", 0.0013, 0.2769, 0], ["Fe", "2a", 0, 0, 0], ["Fe", "2d", 0, 0.5, 0.5], ["Fe", "4h", 0.2435, 0.8886, 0.5], ["B", "4h", 0.2327, 0.1427, 0.5], ["O", "4g", 0.1101, 0.8596, 0], ["O", "4g", 0.1149, 0.4203, 0], ["O", "4h", 0.1198, 0.6479, 0.5], ["O", "4h", 0.1523, 0.2373, 0.5], ["O", "4h", 0.1618, 0.0449, 0.5]], "relaxed_in": "r²SCAN+U (U = 2.5 eV on Fe)", "starting_structure": "a calculated one from the Materials Project"}, "ground_state": {"method": "r²SCAN+U", "program": "dft", "energy_above_hull_meV_per_atom": 0, "band_gap_eV": 1.28, "magnetic_order": "antiferromagnetic"}, "notes_on_the_results": {"notes": ["The remaining notes are on the crystal's structure and ground state.", "In its magnetic order, a distortion shifts atoms by up to 0.02 Å, which is averaged out in the structure that is given."]}, "run_times": {"this_property": ["HSE06 single point with band energies, 2 runs (72 atoms, 8 k-points, bands at 4 k-points, spin-polarised): 2.0 to 2.1 min each on 32 vCPUs (AMD EPYC).", "PBEsol+U single point, 2 runs (72 atoms, 4 k-points, spin-polarised): 26 to 50 s each on 4 vCPUs (AMD EPYC).", "PBEsol+U search for the lowest filling of the orbitals (72 atoms, 4 k-points, spin-polarised, light settings): 99 s on 16 vCPUs (AMD EPYC).", "Together these used 2.7 vCPU-hours."]}}